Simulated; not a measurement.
{"formula": "Ag6Mo10O33", "space_group": "P-1", "property": "the electronic and static permittivities, Born charges and optical vibrations at Γ", "method": {"name": "the dielectric response, starting from the crystal as relaxed in PBE+U (U = 4.38 eV on Mo)", "program": "our DFT code", "run_in": "PBE+U", "as_run": ["Our DFT code calculated the response to a field and the vibrations at Γ by perturbation theory in PBE+U, for the relaxed crystal."], "by_quantity": ["birefringence: PBE+U, of the electrons alone, at long wavelengths; in size", "refractive index: PBE+U, of the electrons alone, at long wavelengths"], "in_general": "Perturbation theory gives the electronic permittivity and, except in most magnets, the Born charges. Where it can't take the ground state's functional, another stands in. Harmonic vibrations give the ions' part. Against measurements, r²SCAN's electronic permittivity was typically 5% off (HSE06's 2%), at worst 31% high or 66% low, and the top frequency 3%. Across 120 crystals, r²SCAN's static permittivity was typically 4% off below 20, and 21% above. Our DFT code gives the electrons' response and force constants. A repeat uses VASP. Our own scripts take slopes where runs give only forces or Berry phases, impose symmetry and sum rules, find the modes, and apply Gonze and Lee's formulas."}, "notes": ["Our DFT code calculated the response to a field and the vibrations at Γ by perturbation theory in PBE+U, for the relaxed crystal."], "values": {"electronic_permittivity": 4.85, "static_permittivity": 17.1, "refractive_index": 2.203, "birefringence": 0.316, "lowest_optical_vibration_at_Γ_in_cm⁻¹": 30, "highest_vibration_at_Γ_without_the_longitudinal_shift_in_cm⁻¹": 938, "highest_vibration_at_Γ_with_the_longitudinal_shift_in_cm⁻¹": 938}, "structure": {"cell": {"a": 7.578, "b": 9.037, "c": 11.741, "alpha": 73.76, "beta": 75.71, "gamma": 72.41}, "sites": [["Ag", "2i", 0.2299, 0.3944, 0.1692], ["Ag", "2i", 0.3497, 0.0052, 0.2455], ["Ag", "2i", 0.5376, 0.376, 0.7042], ["Mo", "2i", 0.0644, 0.7801, 0.5377], ["Mo", "2i", 0.1592, 0.1973, 0.9386], ["Mo", "2i", 0.1803, -0.0017, 0.6832], ["Mo", "2i", 0.2784, 0.8137, 1.0015], ["Mo", "2i", 0.4352, 0.2188, 0.4603], ["O", "1a", 0, 0, 0], ["O", "2i", 0.0361, -0.0019, 0.3787], ["O", "2i", 0.0124, 0.6547, 0.6754], ["O", "2i", 0.11, 0.1619, 0.7477], ["O", "2i", 0.0995, 0.6848, 0.0567], ["O", "2i", 0.1921, 0.1916, 0.0816], ["O", "2i", 0.1797, 0.6582, 0.4389], ["O", "2i", 0.1959, 0.1661, 0.4941], ["O", "2i", 0.1972, 0.8408, 0.8076], ["O", "2i", 0.2693, 0.3394, 0.8444], ["O", "2i", 0.2866, 0.8299, 0.5565], ["O", "2i", 0.3145, 0.8187, 0.1413], ["O", "2i", 0.3478, 0.0073, 0.9089], ["O", "2i", 0.4002, 0.3263, 0.5676], ["O", "2i", 0.4076, 0.3625, 0.3273], ["O", "2i", 0.4498, -0.0104, 0.6217], ["O", "2i", 0.4762, 0.6788, 0.9482]], "relaxed_in": "PBE+U (U = 4.38 eV on Mo)", "starting_structure": "a calculated one from the Materials Project"}, "notes_on_the_results": {"notes": ["Electronic permittivity ε∞, with the ions held: principal values of 4.03, 5.13 and 5.40, with a mean of 4.85. Well below the gap and above the vibrations, the mean gives a refractive index of 2.203, and the birefringence is 0.316.", "Born charges in e, as means over directions, with their range over an element's sites: Ag +1.31 to +1.45, Mo +4.42 to +5.52, O −2.79 to −1.23.", "Static permittivity, with the ions free and the cell held: principal values of 11.9, 15.5 and 23.9, with a mean of 17.1. Of the 12.2 that the ions add to the mean, 1.83 comes from the vibration at 188 cm⁻¹ (kinetic energy 54% O and 44% Mo) and 1.66 from that at 76 cm⁻¹ (44% Ag, 31% Mo and 25% O). The lowest vibration that adds 0.1 or more is at 32 cm⁻¹ (81% Ag and 12% Mo), and adds 0.78. The polar vibrations' mean frequency, weighted by what each adds and taken over inverse squares, is 72 cm⁻¹.", "Optical vibrations at Γ, without the longitudinal shift, run from 30 to 938 cm⁻¹, and number 144. The lowest one's kinetic energy is 66% Ag, 24% Mo and 10% O, and the highest one's 89% O and 11% Mo. With the field that a long polar wave brings, the polar vibrations reach 936 cm⁻¹ at most, so the highest frequency is still the 938 of one that isn't polar."]}, "run_times": {"this_calculation": ["Our DFT code, PBE+U DFPT Γ-point phonons, permittivity and Born charges with their ground state (49 atoms, 24 k-points, 64-point k-mesh for the field's response in a reduced basis): 77 min on 32 vCPUs (AMD EPYC)."]}}